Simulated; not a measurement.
{"formula": "AlAm2TaO6", "space_group": "I4/m", "property": "lattice thermal conductivity", "of": {"temperature_K": 300}, "method": {"name": "harmonic phonons by finite displacements in r²SCAN", "program": "Our DFT code for the forces and phonopy 4.13 for the interpolation, with our own scripts for the force constants and sums", "known_error": "In our tests of r²SCAN, 11 of 136 crystals with a measured structure had an imaginary mode, and in 7 crystals whose lowest mode was at 20i to 73i cm⁻¹, VASP's lay within 9 cm⁻¹ of it."}, "notes": ["The vibrations are calculated without spin–orbit coupling, which can shift them with such heavy atoms.", "We haven't tested the vibrations of any compound of Np, Pu, Am or Cm against measurement.", "The remaining notes are on the crystal's structure and ground state.", "Nearly all the compounds of Am from which the hull is built are copies of like elements' compounds, so a missing competing phase is likelier than usual.", "A partly filled 5f shell has several states in r²SCAN, and a calculation can end in one that is up to 0.1 eV per atom above the lowest, with another gap and another ranking of the magnetic orders. In our tests against measurement, r²SCAN bound trivalent americium too weakly, by about 0.8 eV for each Am atom, and tetravalent by 0.4. So it can make americium divalent where it really isn't.", "The ground state's moments on americium are the spins alone, without the orbital moments that spin–orbit coupling brings. In trivalent americium, the usual kind, the orbital moment cancels the spin, so americium may really have no moment.", "r²SCAN puts the filled 5f levels of americium too high and the empty ones too low, so the real gap may be much wider than r²SCAN's, as it was by 1.5 to 2 eV in our tests of three dioxides.", "The ground state's two gaps alone don't show whether spin–orbit coupling has inverted the bands.", "With spin–orbit coupling a gap in r²SCAN is usually too narrow, unless the bands are inverted, so it needn't be nearer the real one than the gap without.", "r²SCAN can choose the wrong magnetic order, or give one to a crystal that really has none."], "caution": "Some of these results are doubtful; see the notes after them.", "values": {"conductivity_W_per_m_K": null}, "structure": {"cell": {"a": 5.493, "c": 7.842}, "sites": [["Al", "2a", 0, 0, 0], ["Am", "4d", 0, 0.5, 0.25], ["Ta", "2b", 0, 0, 0.5], ["O", "4e", 0, 0, 0.2443], ["O", "8h", 0.2116, 0.2763, 0]], "relaxed_in": "r²SCAN", "starting_structure": "a guess, made by putting other elements into another crystal's structure, with its cell estimated from like compounds, by learned potentials and a fit to DFT's volumes"}, "ground_state": {"method": "r²SCAN", "program": "our DFT code", "energy_above_hull_meV_per_atom": 0, "magnetic_order": "antiferromagnetic"}, "notes_on_the_results": {"notes": ["No conductivity was calculated, since the Boltzmann equation needs every phonon to be real.", "There are imaginary modes at 1 of the 4 wavevectors that were calculated. The lowest calculated mode is 58i cm⁻¹ at Γ. It has 90% of its kinetic energy on O and 10% on Am. O moves furthest. So the crystal would distort at 0 K, unless zero-point motion prevents it. Heat can make such a structure stable, which harmonic phonons can't show."]}, "run_times": {"this_property": ["Our DFT code, r²SCAN single point, 45 runs (spin-polarised): from 48 s (10 atoms, 8×8×8 k-mesh) to 5.6 min (20 atoms, 256 k-points) on 16 vCPUs, summing to 2.3 h.", "Our DFT code, PBEsol+U single point, 2 runs (10 atoms, spin-polarised): 14 s (75 k-points) and 39 s (300 k-points) on 4 vCPUs (Intel Xeon).", "Our DFT code, PBEsol+U relaxation (10 atoms, 144 k-points, spin-polarised, 6 steps): 70 s on 4 vCPUs (Intel Xeon).", "Our DFT code, PBEsol+U single point with band energies, 2 runs (10 atoms, 300 k-points, spin-polarised): 46 s (bands at 18 k-points) and 58 s (bands at 80 k-points) on 4 vCPUs (Intel Xeon).", "Our DFT code, PBEsol+U DFPT permittivity and Born charges with their ground state (10 atoms, 6×6×6 k-mesh, 6×6×6 k-mesh for the field's response in a reduced basis, 10×10×10 k-mesh for the sum of the electric susceptibility, spin-polarised): 2.7 min on 16 vCPUs (Intel Xeon).", "phonopy, phonon spectrum and thermal properties from given force constants (10 atoms): 7 s on 4 vCPUs (AMD EPYC).", "phonopy, phonon density of states from given force constants (10 atoms): 4 s on 4 vCPUs (AMD EPYC).", "Together these used 37 vCPU-hours."]}}